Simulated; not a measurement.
{"material": "amorphous Ti₀.₈Mg₀.₂O₁.₈ on GaN", "family": "amorphous insulators on GaN and silicon carbide", "design": {"channel": "GaN", "host": "Ti", "guest": "Mg", "share": 0.2, "nitrogen": 0}, "what": "one cell of amorphous Ti₀.₈Mg₀.₂O₁.₈", "formula": "Mg8Ti32O72", "method": "Quenched from the melt with the learned potential PET-MAD, which also gave the vibrations, and relaxed with its cell in r²SCAN (our DFT code). The gap with vibrations is from one snapshot, so its difference from the gap at rest is noisy. A gap is at Γ. It passes over one filled level for every 20 anions, and up to as many empty ones that are spread over fewer than ten atoms. Our DFT code is version 0.2.0, and VASP is version 6.6.1, in our patched build r10. PET-MAD gives forces in two ways, as the gradient of its energy and by a quicker direct prediction, which needn't agree with it. This cell was quenched with the gradient, and the glasses in the method's own check against measurements with the direct forces. The optical permittivity is from r²SCAN in VASP.", "check_against_measurements": {"summary": "Barriers for holes were compared with 18 photoemission values from three groups, mostly of simple oxides on GaN. A change of insulator within one group's values was 0.63 eV off, against 1.03 eV for predicting no change, but among the metal oxides alone it was hardly better than predicting no change. Barriers for electrons failed the same check (1.6 eV off, no better than no change), and oxynitrides, the interface's own dipole and the other properties are unchecked.", "properties": {"barrier for holes": {"bar": "missed, with an error in a change of 0.63 eV, where 0.5 was allowed and predicting no change gives 1.03", "least_change_taken_as_resolved": "0.65 eV"}}, "failed": {"barrier for electrons": "an error in a change of 1.63 eV, against a bar of 0.50 and 1.60 for predicting no change"}}, "known_limit": "Against 12 measured cases on GaN and SiC, ten of this method's conduction edges were within about 0.8 eV, as often high as low. MgO's was about 3 eV too low, and that of an oxide of Al and Ti 1.5 eV too high. So a change in the barrier for electrons between insulators was no better than predicting none.", "caveats": ["By our own rule, a cell is partly crystallised if its cations' strongest Bragg peak is over half a perfect crystal's. Glassy ones have 0.15 to 0.4 of it, and some lie between.", "The hybrid's gaps of these glasses can miss those of real films by about 2 eV either way. Silica's is 9.9 eV against a measured 8.9 (Afanas'ev and Stesmans, 2000), and MgO's barriers on GaN are 2.3 eV for holes and 0.1 for electrons, against a measured 1.2 and 2.8 (Supardan and colleagues, 2019)."], "quench_ps": 15.0, "partly_crystallised": false, "density_g_cm3": 3.435, "optical_permittivity_zz": 4.536, "gap_ev": {"r2scan": 3.397, "hse06": 4.583, "dielectric_dependent_pbe0": 5.065, "dielectric_dependent_pbe0_with_vibrations": 4.353}, "cations": {"Mg": {"anions_around": 5.125, "median_bond_angstrom": 2.04}, "Ti": {"anions_around": 5.25, "median_bond_angstrom": 1.912}}, "largest_force_left_ev_angstrom": 0.033, "structure_from_learned_potential": {"lattice_angstrom": [[11.208, 0.0, 0.0], [0.0, 11.208, 0.0], [0.0, 0.0, 11.208]], "sites_fractional": [["Ti", 0.1289, 0.181, 0.9342], ["Mg", 0.3217, 0.5717, 0.6113], ["O", 0.071, 0.8267, 0.318], ["Ti", 0.8006, 0.5853, 0.701], ["O", 0.3833, 0.4438, 0.4586], ["O", 0.6806, 0.0848, 0.3577], ["Ti", 0.0048, 0.6394, 0.9272], ["Ti", 0.7237, 0.1776, 0.9815], ["Ti", 0.4368, 0.246, 0.859], ["O", 0.4022, 0.505, 0.2391], ["Ti", 0.8317, 0.4228, 0.1334], ["O", 0.3896, 0.1195, 0.4151], ["O", 0.2789, 0.8712, 0.867], ["O", 0.1778, 0.5594, 0.4801], ["O", 0.6159, 0.3081, 0.447], ["O", 0.4007, 0.3913, 0.9381], ["O", 0.8126, 0.5446, 0.2409], ["O", 0.974, 0.3778, 0.1763], ["O", 0.896, 0.2516, 0.4143], ["Ti", 0.4169, 0.8189, 0.4315], ["O", 0.698, 0.859, 0.2187], ["O", 0.9183, 0.648, 0.5757], ["O", 0.8203, 0.6957, 0.8247], ["Ti", 0.129, 0.7564, 0.1827], ["O", 0.7078, 0.7306, 0.6318], ["Ti", 0.1272, 0.9197, 0.9495], ["O", 0.4264, 0.0641, 0.8913], ["O", 0.6613, 0.4731, 0.0527], ["O", 0.9346, 0.0269, 0.2928], ["O", 0.6845, 0.1349, 0.6039], ["O", 0.1818, 0.3176, 0.0306], ["Ti", 0.1151, 0.2896, 0.1685], ["Ti", 0.8109, 0.1191, 0.6918], ["Ti", 0.0581, 0.5584, 0.6045], ["O", 0.2203, 0.0607, 0.0017], ["O", 0.2575, 0.2195, 0.8227], ["Ti", 0.8673, 0.8214, 0.59], ["Ti", 0.2513, 0.5028, 0.3465], ["O", 0.1688, 0.3804, 0.3066], ["Mg", 0.1387, 0.831, 0.7037], ["Mg", 0.6511, 0.3328, 0.6366], ["Ti", 0.8856, 0.3783, 0.8383], ["O", 0.4705, 0.2946, 0.2362], ["O", 0.0364, 0.2932, 0.8272], ["O", 0.7116, 0.8924, 0.9161], ["O", 0.29, 0.898, 0.4773], ["Mg", 0.517, 0.3741, 0.0769], ["O", 0.3729, 0.6126, 0.7792], ["O", 0.569, 0.2318, 0.9761], ["Ti", 0.72, 0.587, 0.9571], ["Mg", 0.4227, 0.7417, 0.8863], ["O", 0.022, 0.1674, 0.0843], ["O", 0.7372, 0.4792, 0.8115], ["O", 0.7368, 0.304, 0.2156], ["Mg", 0.6347, 0.8257, 0.0587], ["Ti", 0.3844, 0.973, 0.7608], ["O", 0.6813, 0.5098, 0.5905], ["Ti", 0.3726, 0.1603, 0.2608], ["Ti", 0.702, 0.6612, 0.238], ["O", 0.0255, 0.6913, 0.0782], ["Ti", 0.6967, 0.9169, 0.3626], ["O", 0.954, 0.5139, 0.7491], ["O", 0.0484, 0.3705, 0.5863], ["O", 0.048, 0.0408, 0.8666], ["O", 0.3889, 0.777, 0.2832], ["O", 0.2192, 0.172, 0.2328], ["O", 0.7884, 0.0992, 0.8563], ["O", 0.8405, 0.9077, 0.4553], ["O", 0.3536, 0.6236, 0.0101], ["O", 0.0223, 0.8655, 0.5723], ["Ti", 0.1639, 0.3092, 0.7087], ["Ti", 0.5033, 0.4108, 0.36], ["O", 0.2026, 0.2111, 0.5802], ["O", 0.2458, 0.4417, 0.7193], ["O", 0.5552, 0.6667, 0.1623], ["O", 0.1387, 0.5615, 0.9107], ["O", 0.5519, 0.9151, 0.4463], ["Ti", 0.9256, 0.0468, 0.1365], ["O", 0.0383, 0.8025, 0.856], ["Ti", 0.3014, 0.5199, 0.8851], ["Mg", 0.8849, 0.932, 0.8807], ["O", 0.8256, 0.3049, 0.9804], ["Ti", 0.0153, 0.9422, 0.4121], ["O", 0.4231, 0.0656, 0.6303], ["Ti", 0.3668, 0.9689, 0.0337], ["O", 0.5984, 0.6845, 0.8852], ["O", 0.6029, 0.5417, 0.3606], ["O", 0.2169, 0.6288, 0.2321], ["O", 0.7038, 0.7316, 0.3973], ["Ti", 0.6638, 0.8071, 0.7935], ["O", 0.2212, 0.8583, 0.0946], ["O", 0.1125, 0.0699, 0.4441], ["Ti", 0.3953, 0.6531, 0.1673], ["O", 0.5096, 0.2887, 0.7331], ["O", 0.4582, 0.6791, 0.5241], ["O", 0.9571, 0.1307, 0.6146], ["O", 0.2298, 0.9798, 0.6788], ["Ti", 0.0292, 0.2203, 0.5072], ["O", 0.7701, 0.0777, 0.0982], ["O", 0.1517, 0.661, 0.6729], ["Mg", 0.546, 0.0941, 0.501], ["O", 0.9793, 0.923, 0.0503], ["O", 0.8891, 0.5173, 0.978], ["Ti", 0.7422, 0.2366, 0.3593], ["O", 0.8097, 0.2905, 0.7216], ["O", 0.7578, 0.6954, 0.0754], ["O", 0.4275, 0.0444, 0.1597], ["Ti", 0.6197, 0.634, 0.504], ["O", 0.4661, 0.8469, 0.0232], ["O", 0.5049, 0.8589, 0.7566], ["Ti", 0.2723, 0.0593, 0.5412], ["O", 0.8197, 0.9256, 0.7072]]}, "structure_after_r2scan": {"lattice_angstrom": [[10.801, -0.205, 0.197], [-0.205, 11.399, 0.187], [0.197, 0.187, 11.311]], "sites_fractional": [["Ti", 0.1275, 0.1785, 0.9303], ["Mg", 0.3161, 0.5898, 0.6157], ["O", 0.0802, 0.8203, 0.3417], ["Ti", 0.7876, 0.5862, 0.6899], ["O", 0.3795, 0.4161, 0.4444], ["O", 0.6903, 0.0829, 0.3583], ["Ti", 0.0207, 0.6504, 0.9649], ["Ti", 0.7175, 0.1923, 0.9791], ["Ti", 0.4351, 0.2506, 0.859], ["O", 0.4054, 0.4823, 0.2239], ["Ti", 0.849, 0.4237, 0.1267], ["O", 0.3965, 0.108, 0.412], ["O", 0.2759, 0.8758, 0.8739], ["O", 0.1856, 0.55, 0.4793], ["O", 0.6267, 0.3104, 0.4377], ["O", 0.394, 0.3947, 0.9322], ["O", 0.8256, 0.5366, 0.2359], ["O", 0.9992, 0.3924, 0.1604], ["O", 0.9123, 0.2478, 0.3964], ["Ti", 0.4098, 0.8144, 0.4131], ["O", 0.7374, 0.8965, 0.2032], ["O", 0.9158, 0.6508, 0.5648], ["O", 0.824, 0.7224, 0.777], ["Ti", 0.1617, 0.7583, 0.2184], ["O", 0.6912, 0.7297, 0.6139], ["Ti", 0.1176, 0.9201, 0.9667], ["O", 0.4316, 0.0708, 0.8876], ["O", 0.6456, 0.487, 0.0714], ["O", 0.9191, 0.001, 0.3082], ["O", 0.6853, 0.1407, 0.5921], ["O", 0.1761, 0.2951, 0.0341], ["Ti", 0.1023, 0.2633, 0.1748], ["Ti", 0.8083, 0.1223, 0.6848], ["Ti", 0.0529, 0.5639, 0.5969], ["O", 0.2175, 0.0625, 0.9998], ["O", 0.2557, 0.2187, 0.8178], ["Ti", 0.8688, 0.8182, 0.6206], ["Ti", 0.2424, 0.4721, 0.3517], ["O", 0.1461, 0.3437, 0.3393], ["Mg", 0.1456, 0.8263, 0.7219], ["Mg", 0.6477, 0.3276, 0.6157], ["Ti", 0.8809, 0.3777, 0.8198], ["O", 0.486, 0.2832, 0.2325], ["O", 0.0343, 0.2931, 0.8209], ["O", 0.7074, 0.8911, 0.9239], ["O", 0.2996, 0.8928, 0.4851], ["Mg", 0.4959, 0.3806, 0.0783], ["O", 0.3719, 0.6276, 0.7785], ["O", 0.5598, 0.2461, 0.9792], ["Ti", 0.7122, 0.5895, 0.9647], ["Mg", 0.4194, 0.7486, 0.8913], ["O", 0.9999, 0.1495, 0.1127], ["O", 0.7344, 0.4929, 0.82], ["O", 0.7531, 0.3013, 0.2084], ["Mg", 0.6319, 0.8321, 0.0773], ["Ti", 0.3871, 0.9793, 0.7629], ["O", 0.6755, 0.511, 0.5837], ["Ti", 0.3864, 0.1489, 0.2579], ["Ti", 0.7048, 0.6401, 0.2346], ["O", 0.053, 0.7021, 0.1071], ["Ti", 0.7231, 0.9175, 0.3554], ["O", 0.9459, 0.5097, 0.73], ["O", 0.0549, 0.3687, 0.5811], ["O", 0.0421, 0.0392, 0.8727], ["O", 0.3397, 0.7724, 0.2721], ["O", 0.2307, 0.169, 0.2289], ["O", 0.7808, 0.1157, 0.8536], ["O", 0.8383, 0.8936, 0.4795], ["O", 0.3608, 0.6193, 0.0134], ["O", 0.0272, 0.8684, 0.592], ["Ti", 0.1662, 0.3124, 0.7014], ["Ti", 0.5101, 0.3994, 0.3499], ["O", 0.2127, 0.2112, 0.5792], ["O", 0.2511, 0.4456, 0.721], ["O", 0.5454, 0.6945, 0.1864], ["O", 0.1408, 0.558, 0.9202], ["O", 0.5568, 0.9029, 0.4208], ["Ti", 0.8882, 0.0206, 0.152], ["O", 0.0437, 0.795, 0.8747], ["Ti", 0.302, 0.5218, 0.8802], ["Mg", 0.8714, 0.9631, 0.8874], ["O", 0.8263, 0.3215, 0.9746], ["Ti", 0.0162, 0.9361, 0.429], ["O", 0.4309, 0.0662, 0.6267], ["Ti", 0.368, 0.9716, 0.0346], ["O", 0.6007, 0.6856, 0.8841], ["O", 0.6038, 0.538, 0.354], ["O", 0.2141, 0.5984, 0.2392], ["O", 0.714, 0.7294, 0.3724], ["Ti", 0.6659, 0.8173, 0.7974], ["O", 0.2162, 0.8768, 0.1065], ["O", 0.1175, 0.0659, 0.446], ["Ti", 0.3895, 0.6347, 0.1693], ["O", 0.5109, 0.292, 0.7306], ["O", 0.4514, 0.6755, 0.5053], ["O", 0.956, 0.143, 0.6049], ["O", 0.2301, 0.9797, 0.6825], ["Ti", 0.0472, 0.2325, 0.4915], ["O", 0.7505, 0.0904, 0.0928], ["O", 0.1513, 0.6657, 0.6635], ["Mg", 0.5542, 0.0721, 0.4923], ["O", 0.9542, 0.9222, 0.0499], ["O", 0.8862, 0.5413, 0.9836], ["Ti", 0.752, 0.2348, 0.3527], ["O", 0.8011, 0.2996, 0.7108], ["O", 0.7525, 0.6998, 0.0777], ["O", 0.4403, 0.0388, 0.1567], ["Ti", 0.6211, 0.64, 0.4937], ["O", 0.4649, 0.8521, 0.0207], ["O", 0.5054, 0.8656, 0.7594], ["Ti", 0.2754, 0.0607, 0.5441], ["O", 0.8062, 0.941, 0.7134]]}, "run_times": ["r²SCAN and HSE06 on the channel's crystal in our DFT code (4 atoms): 11 s on 16 vCPUs (Intel Xeon).", "melt and quench of the insulator on the channel with PET-MAD, 10 runs (289 atoms): 907 to 1,509 s each on 16 vCPUs (AMD EPYC, Intel Xeon).", "r²SCAN relaxation of the stack in our DFT code, 10 runs (379 atoms): 307 to 1,224 s each on 16 vCPUs (AMD EPYC, Intel Xeon).", "melt, quench and vibrations of the glass with PET-MAD, on its energy's gradient, 6 runs (112 atoms): 3,389 to 3,676 s each on 4 vCPUs (AMD EPYC).", "r²SCAN relaxation of the glass in our DFT code, 6 runs (112 atoms): 156 to 773 s each on 16 vCPUs (AMD EPYC).", "levels of the glass in our DFT code, once with HSE06 and twice with dielectric-dependent PBE0, 6 runs (112 atoms): 313 to 593 s each on 16 vCPUs (AMD EPYC, Intel Xeon)."]}